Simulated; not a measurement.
{"formula": "ZnSnTeO6", "space_group": "P-31c", "property": "relaxed structure and formation energy", "method": {"name": "r²SCAN", "program": "our DFT code", "known_error": "On oxides and halides in our tests, it missed measured formation enthalpies by 0.07 eV per atom and volumes by 1% on average. Its competing phases and elements may have used any of our builds. Put on one zero, their energies agreed within 0.13 meV per atom in nine of ten, but about one magnetic run in fifty ended in another state."}, "notes": ["A learned potential took the relaxation's first steps, and DFT finished it. No distortion of lower symmetry was looked for, except any that an order of spins or orbitals brings, so the crystal may be unstable against one.", "The values with spin–orbit coupling rest on a further run, with no atom moved. All the others leave it out. In our tests on six compounds, our DFT code and VASP differed by 0.01 eV per atom on average in the coupling's effect on the formation energy.", "The hull is built from a list of measured and predicted phases of these elements, in the same method. Most of those were relaxed by a learned potential and then loosely by DFT, which in a few left the potential's cell as it was.", "The gap of an oxide of Zn, Cd, In or tetravalent Sn in r²SCAN is often half the real one."], "values": {"formation_energy_eV_per_atom": -1.429, "energy_above_hull_meV_per_atom": 47, "cohesive_energy_eV_per_atom": 4.1, "band_gap_eV": 1.36, "gap_is_direct": true, "least_direct_gap_eV": 1.36, "density_g_per_cm3": 6.74, "volume_Å3_per_atom": 11.16, "magnetic_order": "none", "formation_energy_with_spin_orbit_eV_per_atom": -1.418, "band_gap_with_spin_orbit_eV": 1.36, "least_direct_gap_with_spin_orbit_eV": 1.36, "dimensions_of_bonding": 3, "is_polar": false, "nearest_neighbours_Å": {"Te–O": 1.93, "Zn–O": 2.07, "Sn–O": 2.09}, "neighbours": {"Zn": "6 O at 2.07 Å [ZnO₆ octahedron, angles 81 to 96°]", "Sn": "6 O at 2.09 Å [SnO₆ octahedron]", "Te": "6 O at 1.93 Å [TeO₆ octahedron]", "O": "1 Te at 1.93 Å, 1 Zn at 2.07 Å and 1 Sn at 2.09 Å"}, "shortest_distances_of_other_pairs_Å": {"Zn–Sn": 3.69}, "lowest_mixture_of_other_formulas": [{"formula": "ZnTeO4", "space_group": "Pbcn", "share_of_atoms": 0.667, "formation_energy_eV_per_atom": -1.255, "structure_is_by_analogy": true}, {"formula": "SnO2", "space_group": "P4_2/mnm", "share_of_atoms": 0.333, "formation_energy_eV_per_atom": -1.869, "structure_is_from": "the Materials Project"}], "energy_above_that_mixture_meV_per_atom": 30}, "structure": {"cell": {"a": 5.11, "c": 8.881}, "sites": [["Zn", "2c", "1/3", "2/3", 0.25], ["Sn", "2b", 0, 0, 0], ["Te", "2d", "2/3", "1/3", 0.25], ["O", "12i", 0.0218, 0.3519, 0.6291]], "relaxed_in": "r²SCAN", "before_relaxation": {"source": "a calculated one from the Alexandria database", "space_group": "P-31c", "cell": {"a": 5.192, "c": 8.993}, "sites": [["Zn", "2c", "1/3", "2/3", 0.25], ["Sn", "2b", 0, 0, 0], ["Te", "2d", "2/3", "1/3", 0.25], ["O", "12i", 0.0213, 0.353, 0.6288]]}}, "notes_on_the_results": {"notes": ["Through its 6 O, Zn shares edges with 3 Te, and corners with 6 Sn. Through its 6 O, Sn shares corners with 6 Zn and 6 Te. Through its 6 O, Te shares edges with 3 Zn, and corners with 6 Sn.", "The formation energy is relative to hcp Zn, grey Sn, trigonal Te and O₂ molecules.", "The crystal lies 47 meV per atom above another structure of this formula, one built by analogy with a form of MnSnTeO₆, in space group P321. That structure has a formation energy of −1.476 eV per atom and 11.6 Å³ per atom, and is listed with 27 atoms in its primitive cell. On its own mesh of k-points, that structure's gap is 2.3 eV in r²SCAN.", "No moments survive from a start with parallel spins.", "The band gap is direct, at Γ."]}, "run_times": {"relaxation_and_ground_state": ["The learned potential PET-MAD, first guess at the structure, which DFT may not use (18 atoms): 13 s on 4 vCPUs (AMD EPYC).", "Our DFT code, r²SCAN single point, 3 runs (18 atoms): from 7 s (48 k-points) to 17 s (320 k-points) on 4 vCPUs (Intel Xeon), summing to 40 s.", "Our DFT code, r²SCAN relaxation (18 atoms, 48 k-points, 5 steps): 11 s on 4 vCPUs (Intel Xeon).", "Our DFT code, r²SCAN single point with band energies, 2 runs (18 atoms, 48 k-points): 6 s (bands at 3 k-points) and 11 s (bands at 51 k-points) on 4 vCPUs (Intel Xeon).", "Our DFT code, r²SCAN+SOC single point with band energies (18 atoms, 48 k-points, bands at 6 k-points): 5 s on 16 vCPUs (AMD EPYC).", "Together these used 6.7 vCPU-minutes."]}}